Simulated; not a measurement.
{"formula": "AgAl3As2Se2", "space_group": "P-4m2", "property": "vacancy", "of": {"defect": "As vacancy", "charge": 0}, "method": {"name": "r²SCAN supercell, relaxed in a fixed cell", "program": "dft", "known_error": "In 25 pure metals the vacancy's energy was 0.3 eV from the measured one on average and up to 1.1 eV off, and five vacancies other than O's in compounds with a gap were 0.2 to 1.1 eV too low; no alloy or metallic compound was checked, and of magnetic compounds only two oxides, whose O vacancies were 0.3 and 0.9 eV too high."}, "notes": ["It is in a supercell of 64 atoms that repeats every 11.3 Å.", "In the compound the chemical potential of As is at most its element's, and wherever it is lower, the vacancy costs less by as much.", "Only the neutral defect was calculated, though in a crystal with a gap a charged one may cost less.", "The remaining notes are on the crystal's structure and ground state.", "r²SCAN puts Cu's and Ag's filled d levels too high, so such a compound's gap is typically 0.6 to 1.1 eV too narrow, and can close."], "structure": {"cell": {"a": 3.989, "c": 11.963}, "sites": [["Ag", "1a", 0, 0, 0], ["Al", "1d", 0, 0, 0.5], ["Al", "2f", 0.5, 0.5, 0.2622], ["As", "2g", 0, 0.5, 0.3806], ["Se", "2g", 0, 0.5, 0.8536]], "relaxed_in": "r²SCAN", "starting_structure": "a calculated one, made by putting other elements into a structure from the Materials Project or the Crystallography Open Database and relaxing it with the learned potential PET-OMat"}, "values": {"formation_energy_with_its_atom_put_in_its_element_eV": 4.49, "the_same_with_no_atom_moved_eV": 5.1, "element_as": "black As (space group Cmce, not its usual form)", "change_of_net_moment_muB": 1.0}, "ground_state": {"method": "r²SCAN", "program": "dft", "energy_above_hull_meV_per_atom": 18, "magnetic_order": "none"}, "notes_on_the_results": {"notes": ["Relaxing moves the nearest atoms: 4 Al by 0.20 to 0.32 Å inwards. The distances that shorten by 0.4 Å or more, to under 3.6 Å, are 1 Al–Al from 3.99 to 3.15 Å and 1 Al–Al from 3.99 to 3.43 Å.", "The crystal's gap in r²SCAN is 1.66 eV, and the vacancy leaves 1.0 electrons in it, about 0.4 eV above the valence band, and 1.0 empty states in it, about 1.2 eV above the valence band. Further empty levels lie down to about 0.2 eV under the conduction band.", "A learned potential (PET-OMat) gave DFT its first guess, and found no other low minimum by pushing the atoms around this vacancy. DFT also started from the undistorted crystal, and that gave the form that counts. Also relaxed: the same site from its first guess, 0.16 eV higher (its largest move is Al's 0.43 Å, its shortest new contact is Al–Al at 3.34 Å and its highest filled level lies about 0.7 eV above the valence band)."]}, "run_times": {"this_property": ["The learned potential PET-OMat, relaxations of a supercell with a vacancy (63 atoms, 1 defect position): 38 s on 16 vCPUs (AMD EPYC).", "r²SCAN relaxation in a fixed cell, 5 runs (4 k-points): from 13 s (64 atoms, 5 steps) to 74 s (63 atoms, spin-polarised, 6 steps) on 16 vCPUs, summing to 2.4 min.", "r²SCAN single point, 7 runs (63 atoms, spin-polarised): from 14 s (4 k-points) to 50 s (3×3×3 k-mesh) on 16 vCPUs, summing to 4.0 min.", "r²SCAN single point (8 atoms, 216 k-points): 12 s on 4 vCPUs (Intel Xeon).", "r²SCAN single point (8 atoms, 32 k-points): 8 s on 4 vCPUs (Intel Xeon 6975P-C).", "Together these used 1.9 vCPU-hours.", "Its runs, timed or not, include those on the perfect crystal, but not any shared ones behind its element's energy."]}}